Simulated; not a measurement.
{"formula": "SrCO3", "space_group": "Pnma", "property": "point defect", "of": {"defect": "interstitial Li"}, "method": {"name": "r²SCAN supercell at one k-point, searched from several starting structures in PBEsol, corrected for its size, and set against HSE06's band edges", "program": "VASP 6.6.1, with our DFT code for the band edges and the permittivity, and pydefect 0.10.1 for the correction"}, "notes": ["Charges from +1 to −1 were calculated, in a supercell of 80 atoms whose images lie 10.3 Å apart. There, at one mean-value k-point, away from Γ, VASP relaxed seven defect structures with PBEsol, and then, with r²SCAN, the best at each charge that the defect held. A relaxation stops, often at its first step in the second functional, once it is predicted to gain under 4 meV more in the first or 8 meV in the second, and that gain is counted. One that runs out of steps may have up to 50 meV left. The size correction (after Kumagai and Oba) uses a static permittivity of 6.3 to 7.9 by axis.", "Only its likeliest places were calculated, so a lower one may have been missed. Only the nearest neighbours are listed, so longer bonds may be left out. HSE06 often makes so wide a gap too narrow, by a few tenths of an eV or, in the widest, by over 2 eV, so levels may lie further from one edge or both than is given, and one just inside the true gap may be missed. The edges' error also passes into the formation energies of charged states, and of those with a shallow or localised carrier.", "The remaining notes are on the crystal's structure and ground state.", "The gap in r²SCAN is typically 20 to 30% too narrow, by our tests."], "caution": "Some of these results are doubtful; see the notes after them.", "structure": {"cell": {"a": 5.987, "b": 5.114, "c": 8.434}, "sites": [["Sr", "4c", 0.2434, 0.25, 0.0837], ["C", "4c", 0.087, 0.25, 0.7416], ["O", "4c", 0.0963, 0.25, 0.5894], ["O", "8d", 0.0876, 0.0321, 0.8183]], "relaxed_in": "r²SCAN", "starting_structure": "a measured one from the Crystallography Open Database"}, "values": {"host_band_gap_eV": 6.44, "stable_charges": [1], "further_charges_may_be_stable": true, "transition_levels": [], "formation_energy_with_fermi_level_at_valence_band_top_eV": {"+1": -2.81}, "formation_energy_with_fermi_level_in_mid_gap_eV": 0.41, "growth_for_these_energies": {"favours_the_defect": "most", "chemical_potentials_from_elements_at_0_K_eV": {"Li": -1.38}, "in_equilibrium_with": ["elemental C", "solid SrO from the Materials Project", "solid Li₂O from the Materials Project"]}}, "ground_state": {"method": "r²SCAN", "program": "our DFT code", "energy_above_hull_meV_per_atom": 0, "magnetic_order": "none"}, "notes_on_the_results": {"notes": ["Aligned by the mean electrostatic potential, HSE06's valence-band top lies 0.89 eV below r²SCAN's, and its conduction-band bottom 0.46 eV above r²SCAN's, whose gap is 5.09 eV with the supercell's settings. Unless it is said below, a deep level stays put while those edges move, so its depth changes by that edge's shift.", "At a charge of +1, it has 3 O at 1.81 to 1.88 Å. At a charge of −1, it has 3 O at 1.79 to 1.94 Å, and 2 C atoms have moved 0.6 to 0.7 Å off their sites.", "From its element at 0 K, whatever else that would form, it costs 1.38 eV less.", "At a charge of −1 the defect has more electrons than its kind usually holds. The extra electrons may be trapped on the host's atoms beside it, and no run shows whether they would be lower if trapped far away.", "At a charge of −1, but for the move of the conduction-band bottom to HSE06's, electrons are bound hardly more deeply than in the perfect crystal, if at all, and may lie on the host. So that charge isn't counted. Whether a charge more negative than +1 is stable isn't known, since that turns on an energy that this method can't give.", "These numbers aren't settled, and are only for information. With the Fermi level at the valence-band top, the formation energy came out at 2.71 eV at a charge of 0 and 6.77 eV at −1. Counted from the valence-band top, the runs put the level (+1/−1) at 4.79 eV.", "O₂ is taken as no richer than at 1000 K and 1 bar, and all else is at 0 K. With the Fermi level less than 2.81 eV above the valence-band top its energy is below zero, so it would form until it had pushed the Fermi level back."], "on_the_method": {"known_error": "This sort of defect wasn't checked systematically, but donors' levels deeper than 0.1 eV were 0.4 eV from measured ones on average, and anion vacancies' 0.6 eV; formation energies were 0.5 eV off for Schottky and Frenkel pairs, nearly all in halides, and a like calculation of neutral oxygen vacancies was 0.8 eV off."}}, "run_times": {"this_property": ["Our DFT code, r²SCAN single point (20 atoms, 36 k-points): 4 s on 4 vCPUs (AMD EPYC).", "Our DFT code, HSE06 single point with band energies (20 atoms, 24 k-points, bands at 1 k-point): 35 s on 16 vCPUs (Intel Xeon).", "Our DFT code, r²SCAN single point with band energies (20 atoms, 90 k-points, bands at 4 k-points): 10 s on 4 vCPUs (AMD EPYC).", "Our DFT code, r²SCAN DFPT Γ-point phonons, permittivity and Born charges with their ground state (20 atoms, 36 k-points, further k-points of its own for the field's response): 32 s on 16 vCPUs (AMD EPYC).", "pydefect, finite-size charge corrections, 7 runs: 2 to 3 s each on 4 vCPUs, summing to 16 s.", "Its runs, timed or not, include those on the perfect crystal, and any on an element, but not those behind its hull of competing phases."]}}